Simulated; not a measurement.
{"formula": "Ca4GeN4", "space_group": "P-1", "property": "surface energy and band edges", "of": {"face": "(-1 1 3)", "termination": "CaN, with Ca3GeN3 at 0.30 Å beneath it as cut"}, "method": {"name": "r²SCAN on a slab, with HSE06 for the band edges that are marked so", "program": "dft", "known_error": "In our tests on ten faces, ionisation energies were on average 0.4 eV off in HSE06 and 0.8 in r²SCAN, and up to 1.1 and 1.7 too low (MgO), and seven faces' affinities 0.3 and 0.4 eV off on average, and up to 0.9 and 1.2; the surface energy is untested."}, "notes": ["The band edges are the crystal's own, and leave out the face's states in the gap.", "The cut breaks 13.3 Ca–N (2.34 to 2.66 Å) and 1.7 Ge–N (1.92 Å) bonds per nm², besides 1.7 Ca–N (3.12 Å) contacts, for the two new faces together.", "The slab is bare and stoichiometric. A learned potential (PET-OMat) chose its cut and starting positions, from which r²SCAN relaxed it, with its middle held. A reconstruction may have been missed.", "The remaining notes are on the crystal's structure and ground state.", "The gap in r²SCAN is typically 20 to 30% too narrow, by our tests."], "caution": "The crystal's structure or ground state is in some doubt; see the notes after the results.", "structure": {"cell": {"a": 5.884, "b": 6.026, "c": 8.759, "alpha": 71.83, "beta": 80.01, "gamma": 68.28}, "sites": [["Ca", "2i", 0.2183, 0.4362, 0.3299], ["Ca", "2i", 0.2328, 0.9558, 0.1095], ["Ca", "2i", 0.2676, 0.7813, 0.5197], ["Ca", "2i", 0.2719, 0.5088, 0.9317], ["Ge", "2i", 0.279, 0.1535, 0.7478], ["N", "2i", 0.0233, 0.2923, 0.8944], ["N", "2i", 0.1008, 0.1718, 0.5815], ["N", "2i", 0.4721, 0.3666, 0.6937], ["N", "2i", 0.4867, 0.8296, 0.855]], "relaxed_in": "r²SCAN", "starting_structure": "a calculated one from the Open Quantum Materials Database", "slab": {"atoms": 144, "thickness_A": 18.2, "surface_cell": {"a": 9.86, "b": 12.5, "gamma": 102.1}}}, "values": {"surface_energy_J_per_m2": 0.99, "ionisation_energy_eV": 3.42, "electron_affinity_eV": 1.47, "ionisation_energy_hse06_eV": 3.81, "electron_affinity_hse06_eV": 1.23, "gap_at_face_eV": 0.84, "filled_surface_states_above_valence_top_eV": 0.51, "empty_surface_states_below_conduction_bottom_eV": 0.6, "tensile_surface_stress_averaged_over_directions_N_per_m": 1.3, "outer_atoms_move_out_from_slab_middle_A": {"Ca": -0.27, "N": -0.34}}, "ground_state": {"method": "r²SCAN", "program": "dft", "energy_above_hull_meV_per_atom": 16, "magnetic_order": "none"}, "notes_on_the_results": {"notes": ["The remaining notes are on the crystal's structure and ground state.", "The crystal lies 16 meV per atom above another structure of this formula, one from the Materials Project in space group P2_1/c."]}, "run_times": {"this_property": ["The learned potential PET-OMat, first guess at the structure, which DFT may not use (18 atoms): 13 s on 4 vCPUs (AMD EPYC).", "The learned potential PET-OMat, screening and relaxations of candidate slabs, 4 runs (at most 128 atoms): from 97 s (1 face) to 12 min (19 faces) on 16 vCPUs, summing to 18 min.", "r²SCAN relaxation in a fixed cell, 6 runs (cell with vacuum): from 13 s (36 atoms, 9 k-points, 7 steps) to 4.3 min (144 atoms, 6 k-points, 7 steps) on 16 vCPUs, summing to 9.0 min.", "r²SCAN single point, 10 runs: from 21 s (18 atoms, 135 k-points) to 3.8 min (144 atoms, 9 k-points, cell with vacuum) on 16 vCPUs (Intel Xeon), summing to 12 min.", "r²SCAN single point, 2 runs: 31 s (18 atoms, 48 k-points) and 32 s (36 atoms, 6 k-points, cell with vacuum) on 4 vCPUs (Intel Xeon).", "r²SCAN single point with band energies, 3 runs (cell with vacuum): from 33 s (54 atoms, 16 k-points, bands at 29 k-points) to 5.5 min (144 atoms, 9 k-points, bands at 14 k-points) on 16 vCPUs, summing to 9.4 min.", "r²SCAN single point with band energies, 2 runs (18 atoms, 32 k-points, bands at 1 k-point): 16 to 18 s each on 4 vCPUs (Intel Xeon).", "HSE06 single point, 4 runs: from 21 s (18 atoms, 32 k-points) to 7.4 min (90 atoms, 4 k-points, cell with vacuum) on 16 vCPUs, summing to 13 min.", "Together these used 17 vCPU-hours.", "These runs were for 3 cuts of its faces together."]}}